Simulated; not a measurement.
{"formula": "Ca2V2O7", "space_group": "C2/m", "property": "vacancy", "of": {"defect": "V vacancy", "charge": 0}, "method": {"name": "r²SCAN supercell, relaxed in a fixed cell", "program": "dft", "known_error": "In 25 pure metals the vacancy's energy was 0.3 eV from the measured one on average and up to 1.1 eV off, and five vacancies other than O's in compounds with a gap were 0.2 to 1.1 eV too low; no alloy or metallic compound was checked, and of magnetic compounds only two oxides, whose O vacancies were 0.3 and 0.9 eV too high."}, "notes": ["It is in a supercell of 88 atoms that repeats every 10.9 Å.", "In the compound the chemical potential of V is at most its element's, and wherever it is lower, the vacancy costs less by as much.", "Only the neutral defect was calculated, though in a crystal with a gap a charged one may cost less.", "The remaining notes are on the crystal's structure and ground state.", "In our tests on thirteen oxides of pentavalent V, the gap in r²SCAN was from 13% narrower than the measured one to 30% wider, and more often wider."], "caution": "Some of these results are doubtful; see the notes after them.", "values": {"formation_energy_with_its_atom_put_in_its_element_eV": 12.13, "the_same_with_no_atom_moved_eV": 17.43, "element_as": "bcc V (space group Im-3m)", "change_of_net_moment_muB": 1.0}, "structure": {"cell": {"a": 7.221, "b": 9.262, "c": 4.951, "beta": 102.31}, "sites": [["Ca", "4g", 0, 0.3054, 0], ["V", "4i", 0.225, 0, 0.4105], ["O", "2c", 0, 0, 0.5], ["O", "4i", 0.3864, 0, 0.7123], ["O", "8j", 0.2408, 0.1503, 0.2227]], "relaxed_in": "r²SCAN", "starting_structure": "a calculated one from the Alexandria database"}, "ground_state": {"method": "r²SCAN", "program": "dft", "energy_above_hull_meV_per_atom": 0, "magnetic_order": "none"}, "notes_on_the_results": {"notes": ["Those differ slightly, which adds to the error of any difference between the runs, and can by itself fail a check.", "Relaxing moves the nearest atoms: 4 O by between 0.38 Å inwards and 0.44 Å outwards. That counts only the distance from the site, and the whole move is up to 2.99 Å. The distances that shorten by 0.4 Å or more, to under 3.6 Å, are 1 Ca–V from 3.66 to 3.15 Å, 2 O–O from 2.80 to 1.34 Å, 1 Ca–O from 3.76 to 2.57 Å, 2 Ca–O from 4.90 to 3.07 Å, 2 Ca–O from 4.19 to 3.55 Å, 1 O–V from 6.32 to 3.41 Å and 10 more, which may include new bonds.", "The crystal's gap in r²SCAN is 3.61 eV, and the vacancy leaves 7.0 electrons in it, about 0.6 eV above the valence band (from 0.4 to 0.9 eV in this cell), and 1.0 empty states in it, about 2.6 eV above the valence band.", "A learned potential (PET-OMat) gave DFT its first guess. It also pushed the atoms around this vacancy to look for other minima, and the lowest that it reached in that way led DFT to the form that counts. Such a search can miss a still lower one. Nine further starting structures for DFT had a new bond or two between the vacancy's anions, or one anion moved into the empty site. Those gave no clearly lower form. Also relaxed: the same site from a starting structure with bonded anions, 0.18 eV higher (its largest move is O's 1.90 Å, its shortest new contact is O–O at 1.32 Å and its highest filled level lies about 0.8 eV above the valence band); the same site from the undistorted crystal, 1.04 eV higher (its largest move is O's 0.97 Å, its shortest new contact is O–O at 1.32 Å and its highest filled level lies about 2.0 eV above the valence band); the same site from a starting structure with bonded anions, 1.27 eV higher (its largest move is O's 0.91 Å, its shortest new contact is O–O at 1.20 Å and its highest filled level lies about 1.1 eV above the valence band); the same site from a starting structure with an anion in the empty site, 2.68 eV higher."]}, "run_times": {"this_property": ["The learned potential PET-OMat, relaxations of a supercell with a vacancy (87 atoms, 1 defect position): 4.5 min on 16 vCPUs (AMD EPYC).", "r²SCAN relaxation in a fixed cell, 23 runs (4 k-points): from 32 s (88 atoms, 6 steps) to 3.8 min (87 atoms, spin-polarised, 21 steps) on 16 vCPUs, summing to 26 min.", "r²SCAN single point, 23 runs (87 atoms, spin-polarised): from 25 s (4 k-points) to 1.8 min (18 k-points) on 16 vCPUs, summing to 14 min.", "r²SCAN single point, 2 runs (11 atoms): 7 s (32 k-points) and 11 s (144 k-points) on 4 vCPUs (AMD EPYC).", "r²SCAN single point (87 atoms, 4 k-points, spin-polarised): 2.6 min on 16 vCPUs (AMD EPYC).", "Together these used 13 vCPU-hours.", "Its runs, timed or not, include those on the perfect crystal, but not any shared ones behind its element's energy."]}}